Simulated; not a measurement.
{"formula": "Na3UGe2Te6", "space_group": "C2/m", "property": "magnetic ground state among collinear orders", "method": {"name": "r²SCAN+rVV10", "program": "dft", "known_error": "On compounds of Ce, Yb and the actinides in our tests, it told rightly whether a magnet has a net moment or is an antiferromagnet in 29 of 41, and gave moments to 30 of 43 that have no magnetic order. Its competing phases and elements may have used any of our builds. Put on one zero, their energies agreed within 0.13 meV per atom in nine of ten, but about one magnetic run in fifty ended in another state."}, "notes": ["The moments are spins alone, and a site's is that within a sphere whose radius is about 0.4 of its atom's shortest bond.", "A label such as Te1 counts that element's sites, in the structure's order.", "The values with spin–orbit coupling rest on a further run, with no atom moved and the spins started along c. All the others leave it out. A small change in an actinide's spin doesn't show that the coupling matters little.", "A partly filled 5f shell has several states in r²SCAN, and a calculation can end in one that is up to 0.1 eV per atom above the lowest, with another gap and another ranking of the magnetic orders.", "The moments on uranium are the spins alone, without the orbital moment, which opposes the spin and is usually as large or larger. The real moments on uranium, and their order, may be quite different, or they may vanish.", "With moments on an open 5f shell, the gap in r²SCAN+rVV10 was typically one to two thirds of HSE06's in our tests, both without spin–orbit coupling, which may narrow them."], "caution": "Some of these results are doubtful; see the notes after them.", "structure": {"cell": {"a": 7.547, "b": 13.076, "c": 7.686, "beta": 109.07}, "sites": [["Na", "2a", 0, 0, 0], ["Na", "4g", 0, 0.3318, 0], ["U", "2d", 0, 0.5, 0.5], ["Ge", "4h", 0, 0.1663, 0.5], ["Te", "4i", 0.2421, 0, 0.7241], ["Te", "8j", 0.241, 0.3337, 0.7243]], "relaxed_in": "r²SCAN+rVV10", "starting_structure": "a calculated one from the Alexandria database"}, "values": {"magnetic_order": "antiferromagnetic", "kind_of_order_is_decided_in_this_method": true, "net_moment_μB_per_formula_unit": 0.0, "site_moments_μB": {"U": [1.71, -1.71], "Te1": [0.07, -0.07], "Te2": [0.07, -0.07]}, "with_spin_orbit": {"sizes_of_spin_moments_μB": {"U": 1.51}}, "without_it_on_the_same_k_points": {"sizes_of_spin_moments_μB": {"U": 1.71}}, "list_of_orders": [{"order": "the ground state's order (spins opposed in 2/3 of the U–U pairs at 7.55 Å and all at 7.69 Å)", "energy_meV_per_magnetic_atom": -8.9}, {"order": "spins opposed in 2/3 of the U–U pairs at 7.55 Å and none at 7.69 Å", "energy_meV_per_magnetic_atom": -8.4}, {"order": "spins opposed in none of the U–U pairs at 7.55 Å and all at 7.69 Å", "energy_meV_per_magnetic_atom": -4.0}, {"order": "parallel spins", "energy_meV_per_magnetic_atom": 0}]}, "ground_state": {"method": "r²SCAN+rVV10", "program": "dft", "energy_above_hull_meV_per_atom": 47}, "notes_on_the_results": {"notes": ["By their coarse meshes of k-points, the list's energies can be several meV off.", "Spins are opposed in 2/3 of the U–U pairs at 7.55 Å and in all at 7.69 Å. With its spins parallel, the net moment is 1.00 μB per formula unit, which counts the spin outside the spheres too.", "This is the lowest state found from seven collinear starts. The list's distances and energies, per U, are from rougher runs with fewer k-points, on the structure relaxed from parallel spins. With the full k-points, and relaxed only where that promised a gain, this state lies 8.8 meV per U below parallel spins. Relaxing this order promised next to no gain, so its structure is the one to which the parallel start relaxed. The list leaves out the state without moments, which lies at +751.", "The ground state's band edges weren't searched for again with spin–orbit coupling, so its gap with that may be too wide."]}}